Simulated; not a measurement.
{"formula": "CaZn3Al4", "space_group": "P4/mmm", "property": "orbital make-up of the electronic states", "method": {"name": "r²SCAN, with Löwdin's projections of the states", "program": "our DFT code", "known_error": "In our tests on 61 crystals, our DFT code and VASP agreed within 0.05 eV on a centre and 1 point on a share nine times in ten, but another choice of orbitals often changes a share by 10 to 60% of itself, and typically moves a centre by 0.1 eV, or by 0.3 for an early metal's d and 0.7 for a metal's p."}, "notes": ["Our DFT code projects the states on free atoms' orbitals, made orthogonal by Löwdin's method, and our own script averages over energy, so counts and shares are approximate.", "A shell's centre is the mean energy of the middle 80% of its filled states, over all its element's atoms, and its marks are the means around their 10% and 90% points. Its count includes its share of the bonds, so a formally empty shell has one too.", "In our tests against measurement (in arXiv:1505.05245 and arXiv:2007.11150), r²SCAN put the d states of Zn and Cd 1.6 to 3.2 eV too high.", "Energies are from the Fermi level, and states are counted down to −17 eV. A shell may have gaps between its marks, so its centre is a mean and needn't be a level. Weight in a distant band can pull a mark far out, and the centre too.", "Densities of states are of both spins, and are converged to about 5%, except beside narrow peaks and in dips. Those at the Fermi level are averaged over about 0.1 eV, so beside a steep edge they take in its tail.", "The rest of the states lies in shells that aren't named, such as most elements' outer s, or in no orbital, as between the atoms. Most metals' empty p shells aren't projected on, so their neighbours' counts and shares take in part of that weight.", "The empty d shell of Ca is projected on for the shares, and not for the counts.", "The d shell of Ca is wide enough to take in part of the neighbours' states, so its weight at the Fermi level can be too high."], "values": {"filled_shells": {"Zn 3d": {"electrons_per_atom": 9.9, "centre_eV": -7.86, "lower_mark_eV": -8.4, "upper_mark_eV": -7.4}, "Al 3p": {"electrons_per_atom": 2.6, "centre_eV": -3.44, "lower_mark_eV": -7.8, "upper_mark_eV": -0.7}}, "states_at_the_fermi_level_per_eV_per_atom": 0.27, "mean_states_per_eV_per_atom_in_ranges_from_the_fermi_level": {"−1.5 to 0 eV": 0.34, "−0.3 to 0 eV": 0.29, "0 to 0.3 eV": 0.26, "0 to 1.5 eV": 0.26}, "shares_at_the_fermi_level_percent": {"Al 3p": 54, "Ca 3d": 14, "Zn 3d": 2, "the rest": 31}, "states_at_the_fermi_level_per_eV_per_atom_of_its_element": {"Ca 3d": 0.3, "Zn 3d": 0.011, "Al 3p": 0.29}}, "structure": {"cell": {"a": 4.19, "c": 8.38}, "sites": [["Ca", "1a", 0, 0, 0], ["Zn", "1b", 0, 0, 0.5], ["Zn", "2h", 0.5, 0.5, 0.1444], ["Al", "4i", 0, 0.5, 0.3215]], "relaxed_in": "r²SCAN", "starting_structure": "a calculated one from the Alexandria database"}, "ground_state": {"method": "r²SCAN", "program": "our DFT code", "energy_above_hull_meV_per_atom": 20, "magnetic_order": "none"}, "notes_on_the_results": {"notes": ["Within 1.5 eV of the Fermi level the density of states, per eV and atom and averaged over about 0.1 eV, is highest (0.44) at the upper end of that range. Within 1.5 eV of the Fermi level it is lowest (0.20) at +0.65 eV."]}, "run_times": {"this_property": ["Our DFT code, r²SCAN single point with density of states, 2 runs (8 atoms, 405 k-points, 2,048-point k-mesh for the density of states): 6 to 9 s each on 16 vCPUs (AMD EPYC).", "Of these, the runs added for the analysis of the shells (methods run: r²SCAN) used 2.4 vCPU-minutes.", "Of these, the runs added for the analysis of the Fermi level (methods run: r²SCAN) used 96 vCPU-seconds.", "A calculation may also rest on runs that weren't added for it."]}}